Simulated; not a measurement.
{"formula": "CePO4", "space_group": "P2_1/c", "property": "the elastic constants, and the bulk, shear and Young's moduli, in HSE06", "method": {"name": "small strains in HSE06, starting from the crystal as relaxed in HSE06", "program": "dft", "run_in": "HSE06", "as_run": ["The DFT code strained the relaxed crystal in HSE06. Its stresses aren't corrected for its coarse k-mesh, since we make no such correction for a magnetic insulator."], "in_general": "The crystal is relaxed in HSE06, with D3 dispersion if its ground state is in HSE06+D3 or has layers, chains or molecules, and strained slightly along each independent direction, in its magnetic order. Each cell's atoms are relaxed on a coarse k-mesh, and r²SCAN's change of stress on a fine one corrects for that, except in magnetic, correlated or nearly gapless insulators. The moduli are Hill's means at 0 K. The DFT code relaxes the crystal and each strained cell's atoms, and gives the stresses. Our own scripts combine them and fit the constants."}, "notes": ["The DFT code strained the relaxed crystal in HSE06. Its stresses aren't corrected for its coarse k-mesh, since we make no such correction for a magnetic insulator."], "values": {"bulk_modulus_in_HSE06_in_GPa": 114, "shear_modulus_in_HSE06_in_GPa": 54, "Young's_modulus_in_HSE06_in_GPa": 139}, "structure": {"cell": {"a": 6.463, "b": 7.052, "c": 8.203, "beta": 125.9}, "sites": [["Ce", "4e", 0.1879, 0.1583, 0.2864], ["P", "4e", 0.3055, 0.6617, 0.195], ["O", "4e", 0.1154, 0.6709, 0.6175], ["O", "4e", 0.1896, 0.5058, 0.2491], ["O", "4e", 0.334, 0.6029, 0.0286], ["O", "4e", 0.4215, 0.2128, 0.1289]], "relaxed_in": "HSE06", "starting_structure": "a measured one from the Crystallography Open Database"}, "notes_on_the_results": {"notes": ["Elastic constants in GPa (atoms relaxed under strains of about 1%, x along a and y in the plane of a and b): C₁₁ = 249, C₁₂ = 74.0, C₁₃ = 73.8, C₂₂ = 197, C₂₃ = 72.8, C₃₃ = 167, C₄₄ = 50.8, C₅₅ = 48.8, C₆₆ = 47.6, C₁₅ = −1.6, C₂₅ = −15.9, C₃₅ = −14.7, C₄₆ = −11.0.", "A polycrystal, by Hill's mean: bulk modulus 114 GPa, shear modulus 53.7 GPa, Young's modulus 139 GPa, Poisson's ratio 0.30."]}, "run_times": {"this_calculation": ["HSE06 relaxation in a fixed cell for the elastic constants, 9 runs (24 atoms, 36 k-points, spin-polarised): from 37 min (9 steps) to 3.5 h (8 steps) on 16 vCPUs, summing to 13 h."]}}